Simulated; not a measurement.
{"formula": "Ca2Ge3O8", "space_group": "C2/m", "property": "lattice thermal conductivity", "of": {"temperature_K": 600}, "method": {"name": "the phonons' Boltzmann equation with three-phonon, four-phonon and isotope scattering, and wave-like tunnelling between branches, on forces from r²SCAN", "program": "The DFT code, phono3py 4.13 and FourPhonon 1.3, with our own scripts for the force constants", "known_error": "In our test of r²SCAN near 300 K on 7 crystals with such strongly damped phonons, it was typically a factor of 1.4 from the measured value, and mostly too low."}, "notes": ["The crystal is taken as perfectly ordered, and any mixing of its elements on one kind of site, as in a solid solution, would usually lower the conductivity, and greatly if their masses differ widely.", "The conductivity is a mean over directions, for the perfect lattice as it is at 0 K, whether or not that survives to this temperature.", "The force constants were fitted to the forces in 108 randomly displaced supercells, with Born charges found by perturbation theory with r²SCAN.", "The strongest bonds set the cubic forces' share, which says little of a loosely held atom.", "The carriers' medians are weighted by the heat that each mode carries, and that of the free path needn't be the product of the other two. These medians follow whichever modes still carry the heat, so more scattering can raise them.", "Branches are counted from the lowest at each wavevector.", "The phonons' mesh has 630 wavevectors, and a listed mode's share of the heat is that of all its equivalent wavevectors together. The modes nearest Γ also stand for the longer waves that the mesh misses, so their shares, and those of the lowest frequencies, depend on the mesh.", "Tunnelling between branches is in the conductivity, and is left out of the shares of the heat and of the medians.", "The grains' walls are taken to scatter every phonon. The values by axis within one grain have the bulk crystal's tunnelling.", "An element's sites are numbered in the order in which the structure lists them.", "Wavevectors q are in the reciprocal axes of the conventional cell.", "The remaining notes are on the crystal's structure and ground state.", "The gap in r²SCAN is typically 20 to 30% too narrow, by our tests."], "caution": "Some of these results are doubtful; see the notes after them.", "values": {"conductivity_W_per_m_K": 3.9, "conductivity_by_axis_W_per_m_K": {"a": 3.6, "b": 3.4, "c": 5.0}, "principal_conductivities_W_per_m_K": [3.3, 3.4, 5.0], "isotopically_pure_conductivity_W_per_m_K": 3.9, "conductivity_in_100_nm_grains_W_per_m_K": 3.1, "conductivity_by_axis_within_one_100_nm_grain_W_per_m_K": {"a": 2.6, "b": 3.0, "c": 3.9}, "frequency_below_which_heat_is_carried_in_100_nm_grains_cm-1": {"50%": 88, "90%": 327}, "percent_of_heat_by_the_lowest_three_branches_in_100_nm_grains": 73, "lattice_thermal_diffusivity_mm2_per_s": 1.2, "isochoric_heat_capacity_MJ_per_m3_K": 3.26, "heat_carriers": {"median_free_path_nm": 19, "median_speed_km_per_s": 4.0, "median_lifetime_ps": 3.6, "percent_of_heat_capacity_that_carries_half_the_heat": 0.51}, "frequency_below_which_heat_is_carried_cm-1": {"50%": 75, "90%": 265}, "percent_of_heat_by_frequency_cm-1": {"0 to 50": 25, "50 to 100": 43, "100 to 150": 13, "150 to 200": 5, "200 to 250": 3, "250 to 300": 2, "300 to 350": 2, "350 to 400": 1, "400 to 450": 1, "over 450": 5}, "percent_of_heat_by_branch": {"1": 23, "2": 29, "3": 27, "4": 2, "5": 2, "6": 2, "7 to 39": 15}, "modes_that_carry_the_most_heat": [{"branch": 3, "at": "q = (1/5, 0, 0)", "equivalent_wavevectors": 2, "frequency_cm-1": 45, "speed_km_per_s": 7.0, "lifetime_ps": 29, "percent_of_heat": 5.5}, {"branch": 3, "at": "q = (0, 0, 1/9)", "equivalent_wavevectors": 2, "frequency_cm-1": 59, "speed_km_per_s": 7.5, "lifetime_ps": 18, "percent_of_heat": 5.1}, {"branch": 3, "at": "q = (1/5, 0, −1/9)", "equivalent_wavevectors": 2, "frequency_cm-1": 65, "speed_km_per_s": 7.7, "lifetime_ps": 11, "percent_of_heat": 3.2}, {"branch": 2, "at": "q = (1/5, 0, −1/9)", "equivalent_wavevectors": 2, "frequency_cm-1": 32, "speed_km_per_s": 4.0, "lifetime_ps": 28, "percent_of_heat": 2.3}, {"branch": 1, "at": "q = (1/5, 0, −1/9)", "equivalent_wavevectors": 2, "frequency_cm-1": 31, "speed_km_per_s": 4.0, "lifetime_ps": 25, "percent_of_heat": 1.9}, {"branch": 2, "at": "q = (1/5, 0, 1/9)", "equivalent_wavevectors": 2, "frequency_cm-1": 52, "speed_km_per_s": 4.4, "lifetime_ps": 26, "percent_of_heat": 1.9}, {"branch": 2, "at": "q = (1/5, 1/7, 0)", "equivalent_wavevectors": 4, "frequency_cm-1": 43, "speed_km_per_s": 4.4, "lifetime_ps": 11, "percent_of_heat": 1.8}, {"branch": 1, "at": "q = (0, 0, 1/9)", "equivalent_wavevectors": 2, "frequency_cm-1": 34, "speed_km_per_s": 4.5, "lifetime_ps": 18, "percent_of_heat": 1.8}], "heat_capacity_weighted_anharmonic_linewidth_percent_of_frequency": 5.5, "cubic_forces_at_classical_thermal_displacements_percent_of_harmonic": 18, "four_phonon_percent_of_heat_carrying_phonons_scattering": 11, "tunnelling_percent_of_conductivity": 19}, "structure": {"cell": {"a": 11.143, "b": 5.88, "c": 4.92, "beta": 110.17}, "sites": [["Ca", "4i", 0.2771, 0, 0.8354], ["Ge", "2a", 0, 0, 0], ["Ge", "4h", 0, 0.2642, 0.5], ["O", "4i", 0.0972, 0, 0.4031], ["O", "4i", 0.3948, 0, 0.5387], ["O", "8j", 0.0983, 0.2205, 0.8899]], "relaxed_in": "r²SCAN", "starting_structure": "a calculated one from the Open Quantum Materials Database"}, "ground_state": {"method": "r²SCAN", "program": "dft", "energy_above_hull_meV_per_atom": 18, "magnetic_order": "none"}, "notes_on_the_results": {"notes": ["The direction of the lowest principal value lies 6° from the normal to b and c.", "The conductivity would be 11% higher without four-phonon scattering, and unchanged in the relaxation-time approximation.", "Our own correction for the longest sound waves, which phono3py's mesh samples poorly, gives 13% of the conductivity.", "Tunnelling isn't calculated again for the mean values without four-phonon scattering, with one isotope of each element and in grains, but is held at 0.72 W/(m K).", "By the fitted force constants, the lowest optical mode at Γ is 134 cm⁻¹, with 77% of its kinetic energy on Ge (77% on Ge2) and 22% on O (14% on O1); and the lowest mode of the waves that double the cell, at the zone-boundary point q = (1, 0, 0), is 70 cm⁻¹, moving the atoms mostly along b, with 67% of its kinetic energy on Ge (51% on Ge2 and 16% on Ge1) and 30% on O (12% on O3 and 10% on O2).", "At 600 K its phonons are strongly damped. Heat then also shifts their frequencies, which is left out, and can change the value by a third or more.", "A separate calculation of its harmonic spectrum, by frozen waves, found no imaginary mode at its own wavevectors."]}, "run_times": {"this_property": ["Drawing of randomly displaced supercells: 2 s on 4 vCPUs (AMD EPYC).", "r²SCAN single point, 70 runs: from 11 s (39 atoms, 2×2×2 k-mesh) to 29 s (52 atoms, 2×2×2 k-mesh) on 4 vCPUs (AMD EPYC), summing to 23 min.", "r²SCAN single point, 42 runs: from 8 s (65 atoms, 6 k-points) to 18 s (65 atoms, 12 k-points) on 16 vCPUs (AMD EPYC), summing to 8.5 min.", "r²SCAN DFPT permittivity and Born charges with their ground state (13 atoms, 60 k-points, further k-points of its own for the field's response): 11 s on 16 vCPUs (AMD EPYC).", "phono3py and FourPhonon, phonon Boltzmann transport with three-phonon scattering and randomly sampled four-phonon processes, after a fit of force constants to given forces (13 atoms, 630 three-phonon q-points): 4.8 min on 16 vCPUs (AMD EPYC).", "Together these used 5.1 vCPU-hours."]}}